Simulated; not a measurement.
{"formula": "Na3FeRh2O6", "space_group": "C2/m", "property": "relaxed structure and formation energy", "method": {"name": "r²SCAN+U (U = 2.5 eV on Fe)", "program": "dft", "known_error": "On oxides and halides with a U in our tests, it missed measured formation enthalpies by 0.03 eV per atom and volumes by 1% on average. Its competing phases and elements may have used any of our builds. Put on one zero, their energies agreed within 0.13 meV per atom in nine of ten, but about one magnetic run in fifty ended in another state."}, "notes": ["A learned potential took the relaxation's first steps, and DFT finished it. No distortion of lower symmetry was looked for, except any that an order of spins or orbitals brings, so the crystal may be unstable against one.", "The hull is built from a list of measured and predicted phases of these elements, in the same method. Most of those were relaxed by a learned potential and then loosely by DFT, which in a few left the potential's cell as it was.", "The energies of the metals with a U, and of O₂, F₂ and Cl₂, each have a shift that is fitted to measured formation enthalpies.", "A label such as Na1 counts that element's sites, in the structure's order.", "The formation energy is relative to bcc Na, Fe's fitted energy, fcc Rh and O₂'s fitted energy.", "Our list of phases has no other structure of this formula, so none was compared.", "Its gap is called direct or indirect in the zone of the magnetic cell, which is twice as large as the crystal's primitive cell and folds its bands.", "In our tests on oxides, the gap in r²SCAN with a U missed measured ones by 0.5 eV on average, and was about as often too wide as too narrow.", "r²SCAN+U can choose the wrong magnetic order, or give one to a crystal that really has none."], "values": {"formation_energy_eV_per_atom": -1.552, "energy_above_hull_meV_per_atom": 0, "band_gap_eV": 1.65, "gap_is_direct": false, "least_direct_gap_eV": 1.72, "density_g_per_cm3": 5.53, "volume_Å3_per_atom": 10.68, "magnetic_order": "antiferromagnetic", "kind_of_order_is_decided_in_this_method": true, "net_moment_μB_per_formula_unit": 0.0, "dimensions_of_bonding": 3, "is_polar": false, "nearest_neighbours_Å": {"Fe–O": 2.06, "Rh–O": 2.07, "Na–O": 2.35}, "neighbours": {"Na1": "6 O (4 at 2.35 and 2 at 2.36 Å) [NaO₆ octahedron, angles 81 to 99°]", "Na2": "6 O (4 at 2.35 and 2 at 2.37 Å) [NaO₆ octahedron, angles 81 to 99°]", "Fe": "6 O at 2.06 Å [FeO₆ octahedron, angles 84 to 96°]", "Rh": "6 O at 2.07 Å [RhO₆ octahedron, angles 83 to 96°]", "O1": "1 Fe at 2.06 Å, 2 Rh at 2.07 Å and 3 Na (1 at 2.36 and 2 at 2.37 Å)", "O2": "1 Fe at 2.06 Å, 2 Rh at 2.07 Å and 3 Na at 2.35 Å"}, "shortest_distances_of_other_pairs_Å": {"Na–Na": 3.05, "Rh–Rh": 3.07, "Fe–Rh": 3.07, "Na–Rh": 3.14, "Na–Fe": 3.16}, "lowest_mixture_of_other_formulas": [{"formula": "NaRhO2", "space_group": "R-3m", "share_of_atoms": 0.667, "formation_energy_eV_per_atom": -1.425, "structure_is_from": "the Materials Project"}, {"formula": "NaFeO2", "space_group": "R-3m", "share_of_atoms": 0.333, "formation_energy_eV_per_atom": -1.797, "structure_is_from": "the Materials Project"}], "energy_above_that_mixture_meV_per_atom": -3}, "structure": {"cell": {"a": 5.324, "b": 9.221, "c": 5.515, "beta": 108.75}, "sites": [["Na", "2a", 0, 0, 0], ["Na", "4g", 0, 0.3305, 0], ["Fe", "2d", 0, 0.5, 0.5], ["Rh", "4h", 0, 0.1666, 0.5], ["O", "4i", 0.2362, 0, 0.7037], ["O", "8j", 0.2334, 0.3342, 0.7029]], "relaxed_in": "r²SCAN+U (U = 2.5 eV on Fe)", "before_relaxation": {"source": "a calculated one from the Alexandria database", "space_group": "C2/m", "cell": {"a": 5.399, "b": 9.349, "c": 5.599, "beta": 108.72}, "sites": [["Na", "2a", 0, 0, 0], ["Na", "4g", 0, 0.3298, 0], ["Fe", "2d", 0, 0.5, 0.5], ["Rh", "4h", 0, 0.1666, 0.5], ["O", "4i", 0.2366, 0, 0.7024], ["O", "8j", 0.2325, 0.3346, 0.7015]]}}, "notes_on_the_results": {"notes": ["Through its 6 O, each Na shares edges with 6 Na, 2 Fe and 4 Rh, and corners with 2 Fe and 4 Rh. Through its 6 O, Fe shares edges with 6 Na and 6 Rh, and corners with 6 Na. Through its 6 O, Rh shares edges with 6 Na, 3 Fe and 3 Rh, and corners with 6 Na.", "Occupations of the d shells' natural orbitals, out of 1 for each spin, with U = 2.5 eV on Fe: Fe, majority 1.00 × 3, 0.99 × 2 and minority 0.27 × 2, 0.10, 0.08 × 2."]}, "run_times": {"relaxation_and_ground_state": ["The learned potential PET-OMat, first guess at the structure, which DFT may not use (12 atoms): 10 s on 4 vCPUs (AMD EPYC).", "r²SCAN+U single point, 10 runs: from 8 s (12 atoms, 84 k-points, light settings) to 31 s (24 atoms, 42 k-points, spin-polarised, light settings) on 4 vCPUs (Intel Xeon), summing to 2.5 min.", "r²SCAN+U single point, 6 runs (spin-polarised): from 8 s (24 atoms, 40 k-points, light settings) to 28 s (24 atoms, 144 k-points) on 16 vCPUs (Intel Xeon), summing to 94 s.", "r²SCAN+U relaxation, 2 runs (12 atoms, 84 k-points, spin-polarised, 6 steps): 9 to 14 s each on 16 vCPUs (Intel Xeon).", "r²SCAN+U search for the lowest filling of the orbitals (12 atoms, 3×3×3 k-mesh, spin-polarised, light settings): 1.9 min on 4 vCPUs (Intel Xeon).", "r²SCAN+U single point with band energies, 2 runs (24 atoms, 144 k-points, spin-polarised): 39 s (bands at 58 k-points) and 52 s (bands at 94 k-points) on 16 vCPUs (Intel Xeon).", "Together these used 74 vCPU-minutes."]}}